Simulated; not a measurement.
{"formula": "Mg2TiTa2N6", "space_group": "C2/m", "property": "Seebeck coefficient against doping and temperature", "of": {"carriers": "electrons"}, "method": {"name": "Boltzmann equation at a constant relaxation time, on HSE06's bands with spin–orbit coupling, as our own script fitted them to its levels and r²SCAN's", "program": "The DFT code and BoltzTraP2 26.3.1", "known_error": "In our only tests with gaps over 1 eV in r²SCAN, on three oxides and TiCoSb, whose gaps reach 2.2 eV, it fell short of all 14 measured coefficients, typically by a third."}, "notes": ["BoltzTraP2 interpolated the bands from 604 k-points that symmetry leaves distinct, and misses further points near the edges by about 1 meV.", "Each mass is that of one parabolic band with as many electrons and the same conductivity or Seebeck coefficient.", "The values without an axis are for grains of all orientations side by side. In so low a symmetry the axes are the conductivity's principal ones, which are found anew at each doping and temperature.", "While one sign of carrier conducts, the coefficient depends on how the relaxation time changes with energy, and not on its length. The second set of values has scattering in proportion to the density of states, which in doped crystals missed measurements by more, nearly always falling short, and sometimes had the wrong sign.", "Doping only moves the Fermi level in the static crystal's bands, which is crude at 10²¹ per cm³. Phonon drag and polarons are left out, and whether the crystal can be so doped or so heated isn't calculated."], "caution": "Some of these results are doubtful; see the notes after them.", "values": {"net_doping_per_cm3": [1e+18, 1e+19, 1e+20, 1e+21], "seebeck_coefficient_microvolt_per_K": {"300 K": [-441, -250, -117, -47], "600 K": [-578, -383, -212, -86], "900 K": [-658, -461, -274, -117]}, "seebeck_coefficient_with_scattering_by_density_of_states_microvolt_per_K": {"300 K": [-375, -186, -36, -20], "600 K": [-474, -278, -108, -41], "900 K": [-546, -349, -168, -59]}, "seebeck_coefficient_by_axis_microvolt_per_K": {"best conducting": {"300 K": [-439, -248, -109, -42], "600 K": [-566, -371, -199, -78], "900 K": [-644, -447, -260, -109]}, "second": {"300 K": [-437, -246, -108, -50], "600 K": [-566, -371, -201, -93], "900 K": [-650, -454, -270, -126]}, "third": {"300 K": [-464, -278, -172, -50], "600 K": [-644, -448, -264, -88], "900 K": [-704, -506, -308, -117]}}, "conductivity_over_relaxation_time_1e18_per_ohm_m_s": {"300 K": [0.055, 0.54, 5.2, 45], "600 K": [0.051, 0.51, 5.0, 44], "900 K": [0.048, 0.48, 4.7, 41]}, "conductivity_over_relaxation_time_by_axis_1e18_per_ohm_m_s": {"best conducting": {"300 K": [0.082, 0.81, 7.5, 55], "600 K": [0.073, 0.72, 6.8, 52], "900 K": [0.064, 0.63, 6.1, 49]}, "second": {"300 K": [0.066, 0.65, 5.9, 47], "600 K": [0.058, 0.57, 5.4, 46], "900 K": [0.051, 0.51, 4.9, 45]}, "third": {"300 K": [0.017, 0.17, 2.1, 34], "600 K": [0.024, 0.24, 2.8, 33], "900 K": [0.029, 0.29, 3.0, 31]}}, "undoped_seebeck_coefficient_microvolt_per_K": {"900 K": -41}, "undoped_seebeck_coefficient_with_scattering_by_density_of_states_microvolt_per_K": {"900 K": -244}, "undoped_seebeck_coefficient_by_axis_microvolt_per_K": {"best conducting": {"900 K": -34}, "second": {"900 K": 146}, "third": {"900 K": -469}}, "undoped_conductivity_over_relaxation_time_1e18_per_ohm_m_s": {"900 K": 0.00028}, "undoped_conductivity_over_relaxation_time_by_axis_1e18_per_ohm_m_s": {"best conducting": {"900 K": 0.00038}, "second": {"900 K": 0.00032}, "third": {"900 K": 0.00015}}, "undoped_carriers_of_each_sign_per_cm3": {"900 K": 3100000000000000.0}, "fermi_level_above_the_conduction_band_bottom_eV": {"300 K": [-0.06, 0.0, 0.11, 0.31], "600 K": [-0.2, -0.07, 0.07, 0.3], "900 K": [-0.36, -0.18, 0.01, 0.28]}, "conductivity_mass_in_electron_masses": {"300 K": [0.51, 0.52, 0.54, 0.62], "600 K": [0.55, 0.55, 0.57, 0.64], "900 K": [0.59, 0.59, 0.6, 0.68]}, "seebeck_mass_in_electron_masses": {"300 K": [0.66, 0.68, 0.94, 1.6], "600 K": [0.96, 0.98, 1.1, 1.5], "900 K": [1.2, 1.2, 1.3, 1.5]}, "highest_power_factor_over_relaxation_time_1e10_W_per_m_K2_s": {"300 K": 11, "600 K": 34, "900 K": 58}, "doping_at_that_power_factor_per_cm3": {"300 K": 5e+20, "600 K": 6e+20, "900 K": 7e+20}, "seebeck_coefficient_at_that_power_factor_microvolt_per_K": {"300 K": -67, "600 K": -111, "900 K": -138}, "with_a_coefficient_of_at_least_100_microvolt_per_K": {"highest_power_factor_over_relaxation_time_1e10_W_per_m_K2_s": {"300 K": 9.1}, "doping_at_that_power_factor_per_cm3": {"300 K": 2e+20}, "seebeck_coefficient_at_that_power_factor_microvolt_per_K": {"300 K": -101}}, "gap_of_these_bands_eV": 1.65}, "structure": {"cell": {"a": 5.28, "b": 9.208, "c": 5.334, "beta": 108.17}, "sites": [["Mg", "4g", 0, 0.1656, 0], ["Ti", "2c", 0, 0, 0.5], ["Ta", "4h", 0, 0.3355, 0.5], ["N", "4i", 0.2496, 0, 0.2834], ["N", "8j", 0.2324, 0.1732, 0.7223]], "relaxed_in": "r²SCAN", "starting_structure": "a calculated one from the Alexandria database"}, "ground_state": {"method": "r²SCAN", "program": "dft", "energy_above_hull_meV_per_atom": 79, "magnetic_order": "none"}, "notes_on_the_results": {"notes": ["The bands are r²SCAN's, corrected by a fit to HSE06's own levels at 59 k-points. Near the edges the fit misses a point that is left out of it by about 4 meV, on average.", "The bands have a gap of 1.65 eV, against a gap of 1.05 eV in r²SCAN with spin–orbit coupling.", "Within 0.3 eV of their bottom, the conduction bands have minima at the zone-boundary point k = (0, 1, 0) (one valley) and at the zone-boundary point k = (0.5, 0.5, −0.5) (2 valleys, 0.12 eV higher). Here k is in the reciprocal axes of the conventional cell. Valleys with a barrier of under 15 meV between them count as one.", "The undoped values hang on the gap, and the coefficient above all on the assumption that electrons and holes have the same relaxation time. At 900 K they hold only for a perfect crystal, since a real one's defects can outnumber so few carriers. At 900 K the coefficient can be tens of μV/K off, since the sums count no state over 18 kT from the Fermi level. At 300 and 600 K the gap is too wide for the sums to give them.", "The highest power factor is sought among the dopings of 10¹⁷ to 10²¹ per cm³ that give the coefficient the carriers' own sign, and leave the Fermi level within 0.5 eV of the gap. At 300 K its coefficient is under 100 μV/K in size, so the carriers' own conduction of heat would leave a poor thermoelectric.", "The remaining notes are on the crystal's structure and ground state.", "At its size, the gap in r²SCAN is typically 20 to 40% too narrow, by our tests, and can be under half the real one."]}, "run_times": {"this_property": ["r²SCAN+SOC single point with band energies, 7 runs (11 atoms, 80 k-points): from 10 s (bands at 12 k-points) to 29 s (bands at 151 k-points) on 16 vCPUs (Intel Xeon), summing to 2.2 min.", "Gaussian-process model of a hybrid's correction to the bands, 3 runs: 1 to 2 s each on 4 vCPUs (AMD EPYC), summing to 5 s.", "HSE06+SOC single point with band energies, 2 runs (11 atoms, 30 k-points, light settings): 79 s (bands at 20 k-points) and 90 s (bands at 27 k-points) on 16 vCPUs (Intel Xeon).", "BoltzTraP2, band interpolation and Boltzmann transport (11 atoms, 6 bands, 604 irreducible k-points): 10 s on 4 vCPUs (AMD EPYC).", "BoltzTraP2, band interpolation and search for valleys (11 atoms, 6 bands, 604 irreducible k-points): 6 s on 4 vCPUs (AMD EPYC).", "Together these used 81 vCPU-minutes."]}}